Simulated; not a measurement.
{"formula": "K2PbThTe4", "space_group": "P2/m", "property": "spin–orbit splittings at the band edges", "method": {"name": "r²SCAN with spin–orbit coupling", "program": "dft", "known_error": "In our tests on 11 semiconductors with no atom heavier than tellurium, r²SCAN's split-off energies were typically 5% under the measured ones (in Carrier and Wei, arXiv:cond-mat/0403409), while its gaps are usually too narrow, and its spin splittings have had only one test against measurement (Sakano et al., arXiv:1205.3005)."}, "notes": ["The bands, and so the gap, were made self-consistent with spin–orbit coupling, with no atom moved.", "The crystal has an inversion, which with time reversal keeps every level twofold, so no band's spins are split.", "Coordinates of k are in the reciprocal axes of the conventional cell.", "The remaining notes are on the crystal's structure and ground state.", "With spin–orbit coupling a gap in r²SCAN+rVV10 is usually too narrow, so it needn't be nearer the real one than the gap without."], "caution": "The crystal's structure or ground state is in some doubt; see the notes after the results.", "values": {"r²SCAN_gap_without_the_coupling_eV": 1.57, "r²SCAN_gap_with_the_coupling_eV": 1.44, "valence_top_at": "zone-boundary point k = (0.5, 0, 0)", "conduction_bottom_at": "Γ", "valence_spin_splitting_meV": 0, "valence_spin_splitting_coefficient_α_eV_Å": 0, "conduction_spin_splitting_meV": 0, "conduction_spin_splitting_coefficient_α_eV_Å": 0}, "structure": {"cell": {"a": 8.063, "b": 4.633, "c": 8.455, "beta": 107.96}, "sites": [["K", "1a", 0, 0, 0], ["K", "1e", 0.5, 0.5, 0], ["Pb", "1f", 0, 0.5, 0.5], ["Th", "1g", 0.5, 0, 0.5], ["Te", "2m", 0.2523, 0, 0.7183], ["Te", "2n", 0.27, 0.5, 0.2835]], "relaxed_in": "r²SCAN+rVV10", "starting_structure": "a calculated one from the Alexandria database"}, "ground_state": {"method": "r²SCAN+rVV10", "program": "dft", "energy_above_hull_meV_per_atom": 3, "magnetic_order": "none"}, "notes_on_the_results": {"notes": ["Without the coupling, the valence edge at the zone-boundary point k = (0.5, 0, 0) has three levels within 648 meV. With it, the second pair of levels there lies 349 meV lower than the first, and the third 891 meV lower. The closest fit to one threefold level has a split-off energy of 526 meV. That doesn't count as a value, since levels so far apart may be unrelated, and fit by chance.", "Without the coupling, the conduction edge isn't a threefold level that lies clear of the other bands, so it gets no split-off energy.", "The remaining notes are on the crystal's structure and ground state.", "Spin–orbit coupling narrows the gap in r²SCAN+rVV10 little, if at all. In our tests on such compounds of Pb, Bi or Po, that gap was typically 20 to 30% narrower than HSE06's, which may itself be too wide."]}, "run_times": {"this_property": ["r²SCAN single point, 2 runs (8 atoms): 7 s (32 k-points) and 26 s (140 k-points) on 4 vCPUs.", "r²SCAN single point with band energies, 2 runs (8 atoms, 32 k-points): 10 s (bands at 26 k-points) and 27 s (bands at 89 k-points) on 4 vCPUs.", "r²SCAN+SOC single point with band energies (8 atoms, 32 k-points, with a search for the band edges over many further k-points): 15 s on 16 vCPUs (Intel Xeon).", "Together these used 8.7 vCPU-minutes."]}}